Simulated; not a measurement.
{"material": "Hf0.5Zr0.5O2 with Pb on 9.38% of the cation sites and compensating vacancies on 4.69% of the O sites, stress-free", "series": ["Hf0.5Zr0.5O2 with 3 X on cation sites and 3 anion vacancies, in a cell of 32 formula units, stress-free: the element X changes", "Hf0.5Zr0.5O2 with n Pb on cation sites and n anion vacancies, in a cell of 32 formula units, stress-free: the number n changes", "Fluorite oxides with 3 Pb on cation sites and 3 anion vacancies, in a cell of 32 formula units, stress-free: the host changes"], "method": "Plane-wave PAW DFT in our DFT code, with static nuclei, in a neutral periodic cell of 32 formula units, Zr15Hf14Pb3O61. Structures were searched with the learned potential PET-MAD, which also proposed the steps, and relaxed on r²SCAN+rVV10's forces at the k-point (¼, ¼, ¼). Values in r²SCAN, PBEsol and LDA are each relaxed again in that functional, on its own lattice, and HSE06's are single points on the r²SCAN+rVV10 structures. Energies, gaps and charges are taken on four k-points that include Γ, after a search for lower electronic states, which also tries spin in the main method, and in the others if the gap is narrow. A gap is between the last filled and the first empty level there, a defect's included. The smooth cutoff is centred at 570 eV, or 510 eV in HSE06. The cell's edges are free and its angles held. The polar phase's long axis is a, its polar and spacer layers alternate along b, and its polar axis is c. Space groups are those of the pure oxides. The starting state was tested for a plateau by relaxing its atoms further, towards 0.001 eV/Å, and then its cell if they moved, and any fall of over 0.5 meV per formula unit was kept. The reversed states and any minimum on a route weren't tested so. The cations are in one fixed quasi-random arrangement. Coordinations are Hoppe's effective ones, with their weighted bond lengths. The dopants' and vacancies' sites aren't searched again in the reversed state, so it can differ in energy. Uniform reversal is a climbing elastic band on which the rows of anions along c are held in step, as is the ions' net shift along a and b. The atoms are otherwise free. A barrier is its top over the starting state. That top wasn't tested for a second unstable direction, so a lower way may lie beside it. The polarisation is half the charge that a reversal moves along c, by Berry phases. Those phases, and the images' and the reversed state's energies, are at (¼, ¼, ¼). The steepest slope is the field along c at which the band's own path would run downhill throughout. Nothing is relaxed in a field, so it only estimates the intrinsic coercive field. Real films switch by nuclei and moving walls, at lower fields. The free path holds no atoms, and its barrier depends on the cell's size. It was searched with PET-MAD, on which its way between the saddles rests. The other methods have only the saddle that is highest in the main one.", "known_errors": ["The checks against measurements give mean differences, for r²SCAN+rVV10 unless another method is named. Our marks were set beforehand. A value's is in brackets, and changes between compositions or stresses have to be within 50% of their size, with 80% going the right way.", "The polarisation by the tetragonal route, against spontaneous ones inferred from Y-doped HfO2 films: 12% off on 3 values (mark 20%). This met our marks.", "That polarisation, against √3 times the remanent one of (111) HfO2 films with Ce, Y or Zr: 2.1 times as large on 5 values (mark 20%); the changes are 46% off; 2 of 2 go the right way. This missed our marks. A remanent value counts only the part of a film that is polar and switches.", "The steepest slope of a uniform reversal's energy against its polarisation, on the route where it's least, against the coercive fields along c of (111) HfO2 films with Ce, Y or Zr: 7.7 times as large on 5 values (mark 50%). This missed our marks. Films switch by nuclei and moving walls.", "Barriers have no measured values. Other dopants weren't checked, nor the effects of vacancies or strain.", "VASP's r²SCAN+rVV10 differs by 4% on 22 barriers (of 74 meV per formula unit on average).", "In undoped crystals, on 24 barriers (of 106 meV per formula unit on average), the differences from the RPA are 5% for r²SCAN+rVV10, 7% for r²SCAN, 5% for PBEsol, 9% for LDA and 12% for HSE06.", "The free path is searched twice, the second time harder, and the lower sound one is kept. ", "Our DFT code warns that the Berry phases' mesh is coarse, but 2×2×4 k-points changed 15 polarisations by 0.3% at most.", "Another quasi-random arrangement of the dopants changed 48 uniform barriers by 11% on average, and 37 meV per formula unit at most."], "doubts": ["Some of these results are doubtful; see the notes after them."], "starting_state": {"r²SCAN+rVV10": {"a_b_c_A": [5.3, 5.033, 5.127], "volume_per_cation_site_A3": 34.19, "by_element": {"Pb": {"coordination": 5.6, "bond_A": 2.426, "bader_charge_e": 1.36}, "Hf": {"coordination": 6.4, "bond_A": 2.115, "bader_charge_e": 2.71}, "Zr": {"coordination": 6.4, "bond_A": 2.138, "bader_charge_e": 2.68}, "O": {"coordination": 3.2, "bond_A": 2.132, "bader_charge_e": -1.35}}, "mean_anion_shifts_from_fluorite_A": {"tetragonal_along_a": 0.36, "polar_along_c": 0.275, "antipolar_along_c": 0.283}}, "gap_eV": {"r²SCAN+rVV10": 3.27, "HSE06": 4.03}}, "uniform_reversal": {"by the tetragonal structure": {"motion": "The threefold oxygens go back through their fluorite sites, and the same layers end polar.", "no_band_to_a_reversed_state": "In r²SCAN+rVV10 the reversed state relaxed to a structure nearer to the tetragonal phase. It ended 0.38 Å rms from the pure tetragonal phase, with 7 atoms over 0.7 Å from its sites, and 38% of the way to the polar phase."}, "with the layers changing roles": {"motion": "The spacer layers turn polar as the polar ones turn into spacers. Halfway is the Pbcn structure, or the tetragonal one where the antipolar shift vanishes.", "barrier_meV_per_formula_unit": {"r²SCAN+rVV10": 57.0, "r²SCAN": 53.9, "PBEsol": 48.6, "HSE06": 48.7}, "polarisation_uC_per_cm2": {"r²SCAN+rVV10": 41.6, "r²SCAN": 39.1, "PBEsol": 41.3}, "steepest_slope_as_a_field_there_and_back_MV_per_cm": {"r²SCAN+rVV10": [7.7, 2.6], "r²SCAN": [7.0, 2.8], "PBEsol": [6.5, 2.1]}, "reversed_state's_energy_meV_per_formula_unit": {"r²SCAN+rVV10": 51.8, "r²SCAN": 47.3, "PBEsol": 44.7}, "antipolar_shift_near_halfway_A": {"r²SCAN+rVV10": 0.08, "r²SCAN": 0.08, "PBEsol": 0.07}, "r²SCAN+rVV10": {"anions'_mean_travel_against_the_cations_A": 0.477, "effective_charge_of_an_anion_over_that_travel_e": -1.95, "images": {"charge_switched_uC_per_cm2": [0.0, -0.6, 1.0, 2.5, 5.3, 9.6, 15.8, 24.9, 37.2, 53.2, 67.8, 74.5, 83.1], "energy_meV_per_formula_unit": [0.0, 0.1, 0.2, 1.1, 4.4, 11.1, 20.8, 30.9, 36.8, 47.7, 56.9, 55.4, 51.8], "largest_force_left_eV_per_A": 0.04}}, "top": {"r²SCAN+rVV10": {"a_b_c_A": [5.23, 5.128, 5.13], "volume_per_cation_site_A3": 34.39, "by_element": {"Pb": {"coordination": 5.8, "bond_A": 2.42, "bader_charge_e": 1.38}, "Hf": {"coordination": 6.2, "bond_A": 2.113, "bader_charge_e": 2.72}, "Zr": {"coordination": 6.4, "bond_A": 2.141, "bader_charge_e": 2.69}, "O": {"coordination": 3.2, "bond_A": 2.137, "bader_charge_e": -1.35}}, "mean_anion_shifts_from_fluorite_A": {"tetragonal_along_a": 0.283, "polar_along_c": -0.109, "antipolar_along_c": 0.156}}, "gap_eV": {"r²SCAN+rVV10": 3.35, "HSE06": 4.11}}}, "across the cation planes": {"motion": "The threefold oxygens go on through a plane of cations, by the Pbcm structure. That moves charge the opposite way to the other two routes.", "barrier_meV_per_formula_unit": {"r²SCAN+rVV10": 116.5, "r²SCAN": 127.8, "PBEsol": 116.2, "LDA": 113.4, "HSE06": 141.5}, "polarisation_uC_per_cm2": {"r²SCAN+rVV10": 61.8, "r²SCAN": 63.8, "PBEsol": 62.1, "LDA": 61.4}, "steepest_slope_as_a_field_there_and_back_MV_per_cm": {"r²SCAN+rVV10": [13.7, 14.6], "r²SCAN": [14.9], "PBEsol": [14.4, 15.1], "LDA": [14.3, 15.5]}, "reversed_state's_energy_meV_per_formula_unit": {"r²SCAN+rVV10": 2.1, "r²SCAN": 2.6, "PBEsol": 1.9, "LDA": 1.3}, "r²SCAN+rVV10": {"anions'_mean_travel_against_the_cations_A": 0.661, "effective_charge_of_an_anion_over_that_travel_e": -2.09, "images": {"charge_switched_uC_per_cm2": [0.0, 7.4, 17.6, 30.7, 46.1, 63.1, 79.2, 93.4, 105.9, 116.1, 123.6], "energy_meV_per_formula_unit": [0.0, 6.4, 29.7, 67.7, 102.6, 116.2, 104.2, 71.0, 32.4, 8.6, 2.1], "largest_force_left_eV_per_A": 0.05}}, "top": {"r²SCAN+rVV10": {"a_b_c_A": [5.312, 4.952, 5.091], "volume_per_cation_site_A3": 33.48, "by_element": {"Pb": {"coordination": 5.1, "bond_A": 2.402, "bader_charge_e": 1.36}, "Hf": {"coordination": 6.0, "bond_A": 2.107, "bader_charge_e": 2.7}, "Zr": {"coordination": 6.0, "bond_A": 2.125, "bader_charge_e": 2.66}, "O": {"coordination": 3.0, "bond_A": 2.114, "bader_charge_e": -1.34}}, "mean_anion_shifts_from_fluorite_A": {"tetragonal_along_a": 0.351, "polar_along_c": 0.608, "antipolar_along_c": 0.611}}, "gap_eV": {"r²SCAN+rVV10": 3.19, "HSE06": 3.93}}}}, "easiest_uniform_route": {"r²SCAN+rVV10": "with the layers changing roles", "r²SCAN": "with the layers changing roles", "HSE06": "with the layers changing roles"}, "lowest_free_path_found": {"search": "PET-MAD relaxed 8 paths, towards 2 reversed states. The one that was kept, by its r²SCAN+rVV10 top, began as the route across the cation planes, taken by single rows of oxygen. It has 8 high summits in PET-MAD, of which r²SCAN+rVV10 refined 1.", "barrier_meV_per_formula_unit": {"r²SCAN+rVV10": 41.3, "r²SCAN": 46.2, "PBEsol": 41.0, "LDA": 38.8, "HSE06": 52.2}, "PET-MAD": {"deepest_well_on_the_way_under_both_polar_states_meV_per_formula_unit": 7}, "r²SCAN+rVV10": {"barrier_eV_per_cell": 1.32, "barrier_over_the_lowest_uniform_one": 0.72, "rows_of_oxygen_at_the_top": {"under a fifth of the way": 6, "on their way": 2, "over four fifths of the way": 0}}, "top": {"r²SCAN+rVV10": {"a_b_c_A": [5.288, 4.993, 5.128], "volume_per_cation_site_A3": 33.85, "by_element": {"Pb": {"coordination": 5.3, "bond_A": 2.414, "bader_charge_e": 1.35}, "Hf": {"coordination": 6.4, "bond_A": 2.115, "bader_charge_e": 2.71}, "Zr": {"coordination": 6.4, "bond_A": 2.142, "bader_charge_e": 2.67}, "O": {"coordination": 3.2, "bond_A": 2.132, "bader_charge_e": -1.35}}, "mean_anion_shifts_from_fluorite_A": {"tetragonal_along_a": 0.357, "polar_along_c": 0.404, "antipolar_along_c": 0.417}}, "gap_eV": {"r²SCAN+rVV10": 3.22, "HSE06": 3.94}}}, "changes": {"from": "Hf0.5Zr0.5O2, stress-free", "the barrier to uniform reversal with the layers changing roles, in meV per formula unit": "Not compared, as the two cases' bands pass by different structures halfway.", "the barrier to uniform reversal across the cation planes, in meV per formula unit": {"r²SCAN+rVV10": -31.7, "r²SCAN": -34.0, "PBEsol": -36.2, "LDA": -34.9, "HSE06": -40.0, "methods_agree_on_the_sign": "yes"}, "the barrier on the lowest free path found, in meV per formula unit": {"r²SCAN+rVV10": -15.5, "r²SCAN": -15.2, "PBEsol": -15.3, "LDA": -17.1, "methods_agree_on_the_sign": "yes"}, "the polarisation that reverses across the cation planes, in μC/cm²": {"r²SCAN+rVV10": -5.5, "r²SCAN": -4.7, "PBEsol": -4.9, "LDA": -5.3, "methods_agree_on_the_sign": "yes"}}, "r²SCAN+rVV10_structure_at_the_top_with_the_layers_changing_roles": {"cell_A": [[10.461, 0.0, 0.0], [0.0, 10.255, 0.0], [0.0, 0.0, 10.259]], "fractional_positions": {"Pb": "0.9918 0.9884 0.0119; 0.2609 0.4949 0.2722; 0.4904 0.4919 0.5074", "Hf": "0.0073 0.0078 0.5283; 0.9917 0.2726 0.7832; 0.0104 0.4937 0.5208; 0.9811 0.7566 0.2873; 0.2498 0.2588 0.5390; 0.2513 0.7647 0.5299; 0.5139 0.2381 0.2626; 0.4910 0.2698 0.7830; 0.5134 0.5222 0.0115; 0.4861 0.7762 0.2810; 0.7453 0.0218 0.7671; 0.7568 0.2612 0.0237; 0.7610 0.2698 0.5314; 0.7584 0.7548 0.0312", "Zr": "0.9847 0.2560 0.2790; 0.0156 0.4972 0.0363; 0.0092 0.7391 0.7557; 0.2224 0.9801 0.2703; 0.2492 0.9969 0.7721; 0.2384 0.2291 0.0063; 0.2411 0.5058 0.7819; 0.2690 0.7567 0.0301; 0.5125 0.0072 0.0202; 0.5090 0.0048 0.5340; 0.4923 0.7476 0.7586; 0.7424 0.0006 0.2824; 0.7320 0.5042 0.2770; 0.7465 0.5149 0.7742; 0.7583 0.7665 0.5360", "O": "0.1549 0.0959 0.1231; 0.0930 0.1123 0.3761; 0.1679 0.1059 0.6200; 0.1088 0.1317 0.8703; 0.1035 0.3500 0.1449; 0.1306 0.3632 0.4165; 0.1054 0.3761 0.6553; 0.1426 0.3719 0.8997; 0.1782 0.5968 0.0991; 0.0803 0.6105 0.3750; 0.1455 0.6265 0.6337; 0.0846 0.6031 0.8711; 0.1189 0.8433 0.1609; 0.1248 0.8675 0.4052; 0.1080 0.8775 0.6452; 0.1656 0.8547 0.8831; 0.4030 0.1597 0.1195; 0.3621 0.2446 0.3808; 0.4162 0.1460 0.6317; 0.3531 0.1293 0.8765; 0.3448 0.3732 0.6728; 0.3925 0.3795 0.9259; 0.4273 0.6586 0.1240; 0.3318 0.6889 0.3719; 0.3835 0.6436 0.6370; 0.3552 0.6312 0.8846; 0.3598 0.8987 0.1466; 0.3774 0.9302 0.3992; 0.3618 0.8866 0.6468; 0.4203 0.8796 0.8981; 0.6526 0.1329 0.1397; 0.5846 0.0963 0.3739; 0.6661 0.1183 0.6173; 0.5991 0.1369 0.8831; 0.5736 0.3885 0.1490; 0.6468 0.3520 0.3860; 0.6175 0.3676 0.6583; 0.6463 0.3931 0.9019; 0.6769 0.6031 0.1098; 0.5810 0.6171 0.3448; 0.6482 0.6307 0.6349; 0.6054 0.6426 0.8823; 0.6043 0.8769 0.1463; 0.6350 0.8633 0.4034; 0.6123 0.8821 0.6594; 0.6915 0.9081 0.9162; 0.8961 0.1464 0.1343; 0.8373 0.1448 0.3867; 0.9170 0.1535 0.6316; 0.8441 0.1585 0.8746; 0.8470 0.3882 0.1501; 0.8866 0.3931 0.4014; 0.8608 0.3966 0.6524; 0.8928 0.4027 0.9007; 0.9226 0.6473 0.1256; 0.8254 0.6531 0.3771; 0.9025 0.6423 0.6196; 0.8466 0.6808 0.8680; 0.8472 0.8734 0.1681; 0.8844 0.8941 0.4136; 0.8654 0.8933 0.6717"}}, "notes_on_the_results": {"doubts": ["In LDA, the reversed state of the route with the layers changing roles relaxed to a structure nearer to the tetragonal phase. It ended 0.42 Å rms from the pure tetragonal phase, with 5 atoms over 0.7 Å from its sites, and 20% of the way to the polar phase."]}, "run_times": ["tighter r²SCAN+rVV10 relaxations of the phases in our DFT code, 12 runs (93 atoms): 67 to 449 s each on 8 vCPUs (AMD EPYC, Intel Xeon).", "one route's r²SCAN+rVV10 relaxations and elastic bands in our DFT code, with starts and steps from PET-MAD, 3 runs (93 atoms): 1,017 to 1,614 s each on 8 vCPUs (AMD EPYC).", "a search for paths with PET-MAD, and its r²SCAN+rVV10 saddles in our DFT code, 2 runs (93 atoms): 1,095 to 1,795 s each on 16 vCPUs (AMD EPYC).", "r²SCAN+rVV10 single points in our DFT code, with a search for lower electronic states and Bader charges (93 atoms): 631 s on 16 vCPUs (AMD EPYC).", "the phases, bands and saddle relaxed again in r²SCAN, in our DFT code, with steps from PET-MAD (93 atoms): 1,928 s on 8 vCPUs (AMD EPYC).", "tighter r²SCAN relaxations of the phases in our DFT code (93 atoms): 237 s on 8 vCPUs (AMD EPYC).", "r²SCAN single points in our DFT code, with a search for lower electronic states (93 atoms): 480 s on 16 vCPUs (AMD EPYC).", "the phases, bands and saddle relaxed again in PBEsol, in our DFT code, with steps from PET-MAD (93 atoms): 1,029 s on 8 vCPUs (AMD EPYC).", "tighter PBEsol relaxations of the phases in our DFT code (93 atoms): 190 s on 8 vCPUs (AMD EPYC).", "PBEsol single points in our DFT code, with a search for lower electronic states (93 atoms): 116 s on 16 vCPUs (AMD EPYC).", "the phases, bands and saddle relaxed again in LDA, in our DFT code, with steps from PET-MAD (93 atoms): 1,124 s on 8 vCPUs (AMD EPYC).", "tighter LDA relaxations of the phases in our DFT code (93 atoms): 473 s on 8 vCPUs (Intel Xeon).", "LDA single points in our DFT code, with a search for lower electronic states (93 atoms): 95 s on 16 vCPUs (AMD EPYC).", "HSE06 single points in our DFT code, with a search for lower electronic states (93 atoms): 57 s on one H200.", "r²SCAN+rVV10 single points in our DFT code, with a search for lower electronic states and Berry phases (93 atoms): 839 s on 16 vCPUs (AMD EPYC).", "r²SCAN single points in our DFT code, with a search for lower electronic states and Berry phases (93 atoms): 943 s on 16 vCPUs (AMD EPYC).", "PBEsol single points in our DFT code, with a search for lower electronic states and Berry phases (93 atoms): 226 s on 16 vCPUs (AMD EPYC).", "LDA single points in our DFT code, with a search for lower electronic states and Berry phases (93 atoms): 71 s on 16 vCPUs (AMD EPYC).", "r²SCAN+rVV10 single points in our DFT code, with a search for lower electronic states, 2 runs (93 atoms): 137 to 464 s each on 16 vCPUs (AMD EPYC, Intel Xeon).", "HSE06 single points in our DFT code, with a search for lower electronic states (93 atoms): 15 s on one H100."]}